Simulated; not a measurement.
{"formula": "SrTaTeO6", "space_group": "P-31c", "property": "electric field gradients and quadrupole couplings", "method": {"name": "r²SCAN", "program": "dft", "known_error": "In our tests on 74 crystals, 83 quadrupole couplings of various elements lay typically 10% from the measured ones, and within 25% four times in five, though small ones can be far off."}, "notes": ["The gradients are for atoms at rest. Vzz is the tensor's principal value of largest size. A coupling is the size of eQVzz/h, for the isotope's tabulated quadrupole moment Q (Stone, IAEA, INDC(NDS)-0833, 2021).", "Spin–orbit coupling is left out, which can move the gradients at and beside Ta and Te. In our tests it moved some heavy elements' by next to nothing, and Bi's in Bi₂Se₃ by over half."], "caution": "Some of these results are doubtful; see the notes after them.", "values": {"sites": {"Sr": {"Vzz_1e21_V_per_m2": -0.68, "asymmetry": 0.0, "isotope": "87Sr", "quadrupole_coupling_size_MHz": 5.01, "highest_NQR_line_MHz": 0.835}, "Ta": {"Vzz_1e21_V_per_m2": 4.8, "asymmetry": 0.0, "isotope": "181Ta", "quadrupole_coupling_size_MHz": 368, "highest_NQR_line_MHz": 78.9}, "Te": {"Vzz_1e21_V_per_m2": 0.92, "asymmetry": 0.0}, "O": {"Vzz_1e21_V_per_m2": 7.77, "asymmetry": 0.21, "Vzz_axis": "towards a neighbouring Te", "isotope": "17O", "quadrupole_coupling_size_MHz": 4.81, "highest_NQR_line_MHz": 1.43}}}, "structure": {"cell": {"a": 5.409, "c": 10.579}, "sites": [["Sr", "2b", 0, 0, 0], ["Ta", "2c", "1/3", "2/3", 0.25], ["Te", "2d", "2/3", "1/3", 0.25], ["O", "12i", 0.0045, 0.3862, 0.1449]], "relaxed_in": "r²SCAN", "starting_structure": "a calculated one from the Alexandria database"}, "ground_state": {"method": "r²SCAN", "program": "dft", "energy_above_hull_meV_per_atom": 145, "magnetic_order": "none"}, "notes_on_the_results": {"notes": ["By Löwdin's projections, O's p orbital along the axis of Vzz holds 1.52 electrons, and the two across it 1.73 each on average. These counts move charge from anions to cations, so they compare only between sites with like neighbours, and to about 0.03 electron. In our tests such counts followed large changes of a gradient, but not always those of about 10%.", "At Sr, Ta and Te, a coarser mesh of k-points may change the gradient by up to a quarter, or by 0.04 × 10²¹ V/m² where it is small.", "The remaining notes are on the crystal's structure and ground state.", "By the formula's charges, its Te has a partly filled s shell, so in the real crystal those ions may split into two valences and open a gap. In our tests BaBiO₃, SrBiO₃ and BiO₂ were metals with one Bi site, but had gaps in lower forms with two."]}, "run_times": {"this_property": ["r²SCAN single point with electric field gradients, 2 runs (18 atoms): 9 s (405 k-points) and 15 s (726 k-points) on 16 vCPUs (AMD EPYC).", "r²SCAN single point (18 atoms, 405 k-points): 11 s on 16 vCPUs (AMD EPYC).", "Together these used 9.3 vCPU-minutes."]}}